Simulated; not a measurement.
{"formula": "Rb2FeCl4", "space_group": "I4/mmm", "property": "electric field gradients and quadrupole couplings", "method": {"name": "r²SCAN+U+rVV10 (U = 2.5 eV on Fe)", "program": "dft", "known_error": "In our tests on 74 crystals, none a known magnet or with a U, 83 quadrupole couplings lay typically 10% from the measured ones, but small ones can be far off, and in four salts with nearly degenerate d orbitals Fe's Mössbauer splittings were mostly 1.6 to 3 times too large."}, "notes": ["The gradients are for atoms at rest. Vzz is the tensor's principal value of largest size. A coupling is the size of eQVzz/h, for the isotope's tabulated quadrupole moment Q (Stone, IAEA, INDC(NDS)-0833, 2021). A site's number counts its element's sites in the structure's order.", "The gradients are those of the magnetic state, whose order, uneven filling of the orbitals or slight distortion can give a site a gradient or an asymmetry that the structure's symmetry forbids. Where it makes a site's atoms differ, the largest is given. An NQR line leaves out the hyperfine field of that order, which would split it.", "The remaining notes are on the crystal's structure and ground state.", "In our tests on five chlorides and bromides, the gap in r²SCAN with a U was up to 1.5 eV too narrow.", "r²SCAN+U+rVV10 can choose the wrong magnetic order, or give one to a crystal that really has none."], "caution": "The crystal's structure or ground state is in some doubt; see the notes after the results.", "values": {"sites": {"Rb": {"Vzz_1e21_V_per_m2": -1.0, "asymmetry": 0.0, "isotope": "87Rb", "quadrupole_coupling_size_MHz": 3.23, "highest_NQR_line_MHz": 1.61}, "Fe": {"Vzz_1e21_V_per_m2": 18.1, "asymmetry": 0.0}, "Cl1": {"Vzz_1e21_V_per_m2": 10.3, "asymmetry": 0.07, "Vzz_axis": "at right angles to c (towards a neighbouring Fe)", "isotope": "35Cl", "quadrupole_coupling_size_MHz": 20.4, "highest_NQR_line_MHz": 10.2}, "Cl2": {"Vzz_1e21_V_per_m2": 6.72, "asymmetry": 0.0, "Vzz_axis": "along c (towards a neighbouring Fe)", "isotope": "35Cl", "quadrupole_coupling_size_MHz": 13.3, "highest_NQR_line_MHz": 6.64}}}, "structure": {"cell": {"a": 4.991, "c": 15.836}, "sites": [["Rb", "4e", 0, 0, 0.3602], ["Fe", "2a", 0, 0, 0], ["Cl", "4c", 0, 0.5, 0], ["Cl", "4e", 0, 0, 0.1553]], "relaxed_in": "r²SCAN+U+rVV10 (U = 2.5 eV on Fe)", "starting_structure": "a calculated one from the Alexandria database"}, "ground_state": {"method": "r²SCAN+U+rVV10", "program": "dft", "energy_above_hull_meV_per_atom": 0, "magnetic_order": "antiferromagnetic"}, "notes_on_the_results": {"notes": ["By Löwdin's projections, Cl1's p orbital along the axis of Vzz holds 1.81 electrons, and the two across it 1.95 each on average; Cl2's p orbital along the axis of Vzz holds 1.84 electrons, and the two across it 1.95 each on average. These counts move charge from anions to cations, so they compare only between sites with like neighbours, and to about 0.03 electron. In our tests an imbalance of under 0.2 electron followed the gradient poorly.", "The remaining notes are on the crystal's structure and ground state.", "Only estimates put some other structures of this formula higher, so one may still be lower. They rest on stored DFT results in the DFT code's r²SCAN+U, shifted by a fit to the scale of the DFT code's r²SCAN+U+rVV10. Only the shift depends on structures that a learned potential relaxed.", "The electrons with a U may settle in several states, and this is the lowest that a search found in this cell."]}, "run_times": {"this_property": ["r²SCAN+U+rVV10 single point with electric field gradients (14 atoms, 120 k-points, spin-polarised): 18 s on 16 vCPUs (Intel Xeon).", "r²SCAN+U+rVV10 single point (14 atoms, 120 k-points, spin-polarised): 20 s on 16 vCPUs (Intel Xeon).", "Together these used 10 vCPU-minutes."]}}